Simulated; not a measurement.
{"formula": "LiGaS2", "space_group": "Pna2_1", "property": "large polarons", "method": {"name": "r²SCAN, by Fröhlich's model and Feynman's solution of it, from the band masses, the Born charges and the vibrations at Γ", "program": "dft", "known_error": "In our tests on six simple semiconductors and halides, the electrons' coupling lay within 20% of the value that follows from measurements in five (listed by Devreese, arXiv:cond-mat/0004497) and was half of it in CuCl (whose measured phonon we took from memory), and holes, edges of d or f bands and compounds of Pb, Bi or Po weren't tested."}, "notes": ["Masses are in electron masses, at the polar phonons' energy from each band edge, and α is the Fröhlich coupling. The model leaves out short-range forces, which can trap a carrier whatever its α.", "The remaining notes are on the crystal's structure and ground state.", "The gap in r²SCAN is typically 20 to 30% too narrow, by our tests."], "structure": {"cell": {"a": 6.532, "b": 7.87, "c": 6.244}, "sites": [["Li", "4a", 0.0854, 0.1224, 0], ["Ga", "4a", 0.0734, 0.626, 0.0037], ["S", "4a", 0.0663, 0.6163, 0.3699], ["S", "4a", 0.0944, 0.1363, 0.3892]], "relaxed_in": "r²SCAN", "starting_structure": "a measured one from the Crystallography Open Database"}, "values": {"electron_frohlich_coupling": 0.897, "electron_polaron_binding_meV": 44, "electron_polaron_mass_m_e": 0.48, "hole_frohlich_coupling": 1.48, "hole_polaron_binding_meV": 74, "hole_polaron_mass_m_e": 1.4, "mean_longitudinal_polar_phonon_meV": 49}, "ground_state": {"method": "r²SCAN", "program": "dft", "energy_above_hull_meV_per_atom": 0, "magnetic_order": "none"}, "notes_on_the_results": {"notes": ["ε∞ is 4.54 and ε₀ is 7.28, and 1/ε∞ − 1/ε₀, as a mean over directions, is 0.0828. The longitudinal polar modes that screen most lie between 39 and 55 meV.", "Electrons, at Γ: the conductivity mass is 0.41, and α uses ⟨√m⟩² = 0.41. Summed over the polar modes, α is 0.90, and with a mean phonon of 49 meV the length √(ħ/2mω) is 13.8 Å. The polaron is bound by 44.0 meV, and its mass is 0.48.", "Holes, at Γ: the conductivity mass is 0.92, and α uses ⟨√m⟩² = 1.1. Summed over the polar modes, α is 1.48, and with a mean phonon of 49 meV the length √(ħ/2mω) is 8.3 Å. The polaron is bound by 73.9 meV, and its mass is 1.4. With the band's anisotropy, the coupling is taken to add to the polaron's mass as α = 2.04 would in a round band. By direction and band, the masses run from about 0.34 to 2.4 or more, so one mass stands for them only roughly."]}, "run_times": {"this_property": ["r²SCAN DFPT Γ-point phonons, permittivity and Born charges with their ground state (16 atoms, 36 k-points, further k-points of its own for the field's response): 33 s on 16 vCPUs (AMD EPYC).", "r²SCAN single point with band energies (16 atoms, 36 k-points, bands at 56 k-points): 12 s on 16 vCPUs (AMD EPYC).", "r²SCAN single point with band energies, 2 runs (16 atoms, 36 k-points, bands at 15 k-points): 8 to 9 s each on 4 vCPUs (AMD EPYC).", "Together these used 13 vCPU-minutes."]}}